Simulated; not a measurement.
{"formula": "NaGa2I3", "space_group": "I4/mmm", "property": "Bader charges", "method": {"name": "r²SCAN+rVV10, with Bader's analysis of the density", "program": "our DFT code", "known_error": "In our tests on over 100 crystals, our DFT code's and VASP's mean charges of an element differed by 0.01 e in the median, and by about 0.3 e at most, in perchlorates, where our DFT code's match a calculation with all the electrons."}, "notes": ["Sites are numbered by element in the order of the structure's list, and are given only where an element's atoms differ by 0.05 e or more.", "A Bader charge is not an oxidation state: in a salt it's usually smaller, and in an alloy it also counts how the atoms share the space.", "Our own script averages the atoms' charges, and gives any maximum of the density on a bond between two like atoms of a non-metal or metalloid to those atoms.", "The values leave out spin–orbit coupling.", "The remaining notes are on the crystal's structure and ground state.", "The gap of a halide in r²SCAN+rVV10 is typically 25 to 35% too narrow, by our tests."], "values": {"mean_charges_e": {"Na": 0.87, "Ga": 0.55, "I": -0.65}, "charges_of_unlike_sites_e": {"I1": -0.75, "I2": -0.6}, "mean_basin_volumes_Å3": {"Na": 10.3, "Ga": 24.2, "I": 48.4}}, "structure": {"cell": {"a": 4.578, "c": 19.449}, "sites": [["Na", "2a", 0, 0, 0], ["Ga", "4e", 0, 0, 0.3342], ["I", "2b", 0, 0, 0.5], ["I", "4e", 0, 0, 0.1634]], "relaxed_in": "r²SCAN+rVV10", "starting_structure": "a calculated one from the Alexandria database"}, "ground_state": {"method": "r²SCAN+rVV10", "program": "our DFT code", "energy_above_hull_meV_per_atom": 96, "magnetic_order": "none"}, "run_times": {"this_property": ["Our DFT code, r²SCAN+rVV10 single point with Bader charges (6 atoms, 243 k-points): 20 s on 4 vCPUs (Intel Xeon)."]}}